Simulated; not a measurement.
{"formula": "SrRuIrB2", "space_group": "I-4m2", "property": "electric field gradients and quadrupole couplings", "method": {"name": "r²SCAN", "program": "dft", "known_error": "These runs use's own PAW data, which differ from the ground state's."}, "notes": ["The gradients are for atoms at rest. Vzz is the tensor's principal value of largest size. A coupling is the size of eQVzz/h, for the isotope's tabulated quadrupole moment Q (Stone, IAEA, INDC(NDS)-0833, 2021).", "Spin–orbit coupling is left out, which can move the gradients at and beside Ir. In our tests it moved some heavy elements' by next to nothing, and Bi's in Bi₂Se₃ by over half."], "caution": "Some of these results are doubtful; see the notes after them.", "values": {"sites": {"Sr": {"Vzz_1e21_V_per_m2": -10.8, "asymmetry": 0.0, "isotope": "87Sr", "quadrupole_coupling_size_MHz": 79.5, "highest_NQR_line_MHz": 13.2}, "Ru": {"Vzz_1e21_V_per_m2": 12.8, "asymmetry": 0.0, "isotope": "101Ru", "quadrupole_coupling_size_MHz": 142, "highest_NQR_line_MHz": 42.5}, "Ir": {"Vzz_1e21_V_per_m2": 41.2, "asymmetry": 0.0, "Vzz_axis": "along c", "isotope": "191Ir", "quadrupole_coupling_size_MHz": 813, "highest_NQR_line_MHz": 406}, "B": {"Vzz_1e21_V_per_m2": 1.74, "asymmetry": 0.01, "isotope": "11B", "quadrupole_coupling_size_MHz": 1.7, "highest_NQR_line_MHz": 0.852}}}, "structure": {"cell": {"a": 3.995, "c": 10.458}, "sites": [["Sr", "2a", 0, 0, 0], ["Ru", "2c", 0, 0.5, 0.25], ["Ir", "2d", 0, 0.5, 0.75], ["B", "4e", 0, 0, 0.3107]], "relaxed_in": "r²SCAN", "starting_structure": "a calculated one from the Alexandria database"}, "ground_state": {"method": "r²SCAN", "program": "dft", "energy_above_hull_meV_per_atom": 18, "magnetic_order": "none"}, "notes_on_the_results": {"notes": ["By Löwdin's projections in the DFT code, Ir's d orbitals hold 7.84 electrons, and dxy + dx²−y² − (dxz + dyz)/2 − dz² is −0.41, with z along the axis of Vzz. These counts move charge from anions to cations, so they compare only between sites with like neighbours, and to about 0.03 electron. A positive imbalance makes Vzz more positive, but uneven p orbitals, which aren't counted, often outweigh it.", "The gradient at Ir is less sure than the known error says.", "At Sr, Ru and B, a coarser mesh of k-points may change the gradient by up to a quarter, or by 0.04 × 10²¹ V/m² where it is small."]}, "run_times": {"this_property": ["r²SCAN single point with electric field gradients (5 atoms, 5,400 k-points): 55 s on 4 vCPUs (Intel Xeon).", "r²SCAN single point with electric field gradients on a coarser k-mesh as a check (5 atoms, 2,304 k-points): 23 s on 4 vCPUs (Intel Xeon).", "r²SCAN single point (5 atoms, 1,125 k-points): 13 s on 4 vCPUs (AMD EPYC).", "Together these used 6.1 vCPU-minutes."]}}